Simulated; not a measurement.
{"formula": "Ba8P3NBr4", "space_group": "R-3m", "property": "spin–orbit splittings at the band edges", "method": {"name": "r²SCAN with spin–orbit coupling", "program": "dft", "known_error": "In our tests on 11 semiconductors with no atom heavier than tellurium, r²SCAN's split-off energies were typically 5% under the measured ones (in Carrier and Wei, arXiv:cond-mat/0403409), while its gaps are usually too narrow, and its spin splittings have had only one test against measurement (Sakano et al., arXiv:1205.3005)."}, "notes": ["The bands, and so the gap, were made self-consistent with spin–orbit coupling, with no atom moved.", "The crystal has an inversion, which with time reversal keeps every level twofold, so no band's spins are split.", "The remaining notes are on the crystal's structure and ground state.", "The gap in r²SCAN+rVV10 is typically 20 to 30% too narrow, by our tests."], "structure": {"cell": {"a": 9.076, "c": 23.511}, "sites": [["Ba", "6c", 0, 0, 0.2388], ["Ba", "18h", 0.1553, 0.8447, 0.5677], ["P", "9d", 0.5, 0, 0.5], ["N", "3b", 0, 0, 0.5], ["Br", "3a", 0, 0, 0], ["Br", "9e", 0.5, 0, 0]], "relaxed_in": "r²SCAN+rVV10", "starting_structure": "a calculated one from the Alexandria database"}, "values": {"r²SCAN_gap_without_the_coupling_eV": 1.29, "r²SCAN_gap_with_the_coupling_eV": 1.25, "valence_top_at": "Γ", "conduction_bottom_at": "Γ", "valence_spin_splitting_meV": 0, "valence_spin_splitting_coefficient_α_eV_Å": 0, "conduction_spin_splitting_meV": 0, "conduction_spin_splitting_coefficient_α_eV_Å": 0}, "ground_state": {"method": "r²SCAN+rVV10", "program": "dft", "energy_above_hull_meV_per_atom": 36, "magnetic_order": "none"}, "notes_on_the_results": {"notes": ["Without the coupling, the conduction edge at Γ has three levels within 15 meV. With it, the second pair of levels there lies 14 meV higher than the first, and the third 17 meV higher. The closest fit to one threefold level has a split-off energy of 4.9 meV. That doesn't count as a value, since unrelated levels can fit so small an energy by chance.", "Without the coupling, the valence edge isn't a threefold level that lies clear of the other bands, so it gets no split-off energy."]}, "run_times": {"this_property": ["r²SCAN single point, 2 runs (16 atoms): 7 s (16 k-points) and 15 s (4×4×4 k-mesh) on 4 vCPUs (Intel Xeon).", "r²SCAN single point with band energies (16 atoms, 16 k-points, bands at 28 k-points): 7 s on 16 vCPUs (Intel Xeon).", "r²SCAN single point with band energies (16 atoms, 16 k-points, bands at 3 k-points): 9 s on 4 vCPUs (Intel Xeon).", "r²SCAN+SOC single point with band energies (16 atoms, 16 k-points, with a search for the band edges over many further k-points): 22 s on 16 vCPUs (Intel Xeon).", "Together these used 9.8 vCPU-minutes."]}}